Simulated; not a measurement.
{"formula": "BaAgBi", "space_group": "P6_3/mmc", "property": "relaxed structure and formation energy", "method": {"name": "r²SCAN+rVV10", "program": "our DFT code", "known_error": "On compounds with a large volume per atom in our tests, it missed measured formation enthalpies by 0.06 eV per atom and volumes by 1.7% on average."}, "notes": ["A learned potential took the relaxation's first steps, and DFT finished it. No distortion of lower symmetry was looked for, except any that an order of spins or orbitals brings, so the crystal may be unstable against one.", "The hull is built from a list of measured and predicted phases of these elements, in the same method. Most of those were relaxed by a learned potential and then loosely by DFT, which in a few left the potential's cell as it was.", "In our tests the cohesive energies of 22 transition metals missed by 0.4 eV per atom on average, and a compound carries its elements' errors in proportion.", "Without spin–orbit coupling, which lowers free atoms of Tl, Pb, Bi and Po, the cohesive energy is too high.", "The formation energy is relative to bcc Ba, fcc Ag and rhombohedral Bi.", "Our list of phases has no other structure of this formula, so none was compared."], "caution": "Some of these results are doubtful; see the notes after them.", "values": {"formation_energy_eV_per_atom": -0.791, "energy_above_hull_meV_per_atom": 0, "cohesive_energy_eV_per_atom": 3.44, "band_gap_eV": 0.0, "states_at_fermi_level_per_eV_per_atom": 0.004, "unenhanced_sommerfeld_coefficient_mJ_per_K2_per_mol_of_atoms": 0.009, "density_g_per_cm3": 7.69, "volume_Å3_per_atom": 32.69, "magnetic_order": "none", "formation_energy_with_spin_orbit_eV_per_atom": -0.773, "band_gap_with_spin_orbit_eV": 0.0, "states_at_fermi_level_with_spin_orbit_per_eV_per_atom": 0.011, "dimensions_of_bonding": 3, "is_polar": false, "nearest_neighbours_Å": {"Ag–Bi": 2.86, "Ba–Ag": 3.67}, "neighbours": {"Ba": "6 Ag at 3.67 Å and 6 Bi at 3.67 Å", "Ag": "3 Bi at 2.86 Å and 6 Ba at 3.67 Å", "Bi": "3 Ag at 2.86 Å and 6 Ba at 3.67 Å"}, "lowest_mixture_of_other_formulas": [{"formula": "Ba11Bi10", "space_group": "Immm", "share_of_atoms": 0.538, "formation_energy_eV_per_atom": -1.142, "structure_is_by_analogy": true}, {"formula": "Ag", "share_of_atoms": 0.333}, {"formula": "Ba2Bi3", "space_group": "Immm", "share_of_atoms": 0.128, "formation_energy_eV_per_atom": -0.952, "structure_is_from": "the Materials Project"}], "energy_above_that_mixture_meV_per_atom": -53}, "measured": ["Measured at an unlisted temperature: a = 4.942 Å and c = 9.125 Å (Kang and Miller, Acta Crystallographica E, 2002; COD 2200912). The relaxed volume is 1.6% larger.", "The measured Debye temperature is 173 K, from the low-temperature heat capacity, on a single crystal (Świątek, thesis, 2025).", "Measured: volume 32.17 Å³/atom (293 K, diffraction).", "Measured: volume 32.39 Å³/atom (diffraction)."], "structure": {"cell": {"a": 4.956, "c": 9.223}, "sites": [["Ba", "2a", 0, 0, 0], ["Ag", "2c", "1/3", "2/3", 0.25], ["Bi", "2d", "1/3", "2/3", 0.75]], "relaxed_in": "r²SCAN+rVV10", "before_relaxation": {"source": "a measured one from the Crystallography Open Database", "space_group": "P6_3/mmc", "cell": {"a": 4.942, "c": 9.125}, "sites": [["Ba", "2a", 0, 0, 0], ["Ag", "2c", "1/3", "2/3", 0.25], ["Bi", "2d", "1/3", "2/3", 0.75]]}}, "notes_on_the_results": {"notes": ["The values with spin–orbit coupling rest on a further run, with no atom moved. All the others leave it out. In our tests on six compounds, our DFT code and VASP differed by 0.01 eV per atom on average in the coupling's effect on the formation energy. The coupling's change in the states at the Fermi level is only rough, above all near a band's edge, since its tetrahedra aren't corrected for the bands' curvature. The states vary steeply with energy near the Fermi level, so their average can be far from the density at that level itself.", "The states at the Fermi level are averaged over about 0.1 eV. The mesh of k-points doesn't resolve so few, so they and the Sommerfeld coefficient are only rough.", "The relaxed crystal is itself among the listed phases, one from the Materials Project, and the Materials Project or the COD lists a sample in its space group.", "No lower state came from starting with parallel spins.", "It has no gap, as the valence and conduction bands overlap, by at least 0.03 eV.", "With spin–orbit coupling it has no gap, as the valence and conduction bands overlap by at least 0.06 eV. Without it there is none, as they overlap by at least 0.03 eV. The two overlaps come from different k-points, so a change in them needn't all be the coupling's.", "Its bands, in r²SCAN+rVV10, touch or overlap only slightly, and that functional can close a real gap."]}, "run_times": {"relaxation_and_ground_state": ["Our DFT code, r²SCAN+rVV10 single point, 5 runs (6 atoms): from 4 s (196 k-points, light settings) to 13 s (196 k-points, spin-polarised, light settings) on 4 vCPUs (AMD EPYC), summing to 45 s.", "Our DFT code, r²SCAN+rVV10 relaxation (6 atoms, 256 k-points, 4 steps): 97 s on 4 vCPUs (Intel Xeon).", "Our DFT code, r²SCAN+rVV10 single point with band energies, 2 runs (6 atoms, 320 k-points): 4 s (bands at 108 k-points) and 7 s (bands at 308 k-points) on 16 vCPUs (AMD EPYC).", "Our DFT code, r²SCAN+rVV10 single point with band energies, 2 runs (6 atoms, 320 k-points): 6 s (bands at 6 k-points) and 21 s (bands at 9 k-points) on 4 vCPUs.", "Our DFT code, r²SCAN+rVV10 single point with density of states (6 atoms, 144 k-points, 1,152-point k-mesh for the density of states): 25 s on 4 vCPUs (AMD EPYC).", "Our DFT code, r²SCAN+rVV10+SOC single point with density of states (6 atoms, 144 k-points, 1,152-point k-mesh for the density of states): 26 s on 16 vCPUs (AMD EPYC).", "Our DFT code, r²SCAN+rVV10+SOC single point with band energies (6 atoms, 144 k-points, bands at 9 k-points): 12 s on 16 vCPUs (AMD EPYC).", "Together these used 26 vCPU-minutes."]}}